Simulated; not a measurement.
{"title": "Diffusion of Al through NbSi₂, by Si vacancies", "series": ["Al in silicides, on a non-metal's site", "Guests in NbSi₂, on the Si site"], "method": "Plane-wave PAW DFT in our DFT code, in a neutral periodic cell of the ideal crystal, of fixed size, at 0 K, with no zero-point energy or spin–orbit coupling. The learned potential PET-OMat-S 1.0 proposed starting structures, and gives none of the values. r²SCAN relaxed them with quicker settings: a 2×2×2 k-mesh, a smearing of 0.2 eV, coarser grids, larger cores for a host's late metals, and plane waves that fade out around 390 eV. r²SCAN's energies are single points at those structures, on a 5×5×5 mesh (interpolated from a coarser one) with that cutoff at 390 eV and a search for lower electronic and magnetic states, and are extrapolated from a smearing of 0.1 eV to none. PBEsol, RPBE and optB86b-vdW gave single points on the coarse mesh, with spin only where r²SCAN has moments and with those structures stretched to each one's own lattice, and take r²SCAN's correction for the mesh.", "search": "The potential found 31 forms and tried 89 paths between them. r²SCAN then made 20 relaxations, screened the saddles that could matter by single points, and made 16 climbing-image elastic bands, from bent starts. No saddle's vibrations were calculated. The search allows one vacancy, within 5.5 Å of the guest, and at most one host atom on a wrong site, so it leaves out clusters of vacancies. This is diffusion through the perfect lattice, while in a real film grain boundaries are often much faster.", "definitions": "The migration barrier is the highest saddle of the lowest path found on which the guest can travel without end, over the defect's lowest form. The pair has to travel as a whole, so the vacancy must also get round the guest, or leave it and come back. A binding energy is positive where the two attract. The activation energies are the highest saddle over the lone guest on its site, with and without the cost of making the vacancy, and hold at low temperature while few guests are paired. But where a vacancy costs less than the binding energy, most guests on these sites are paired in equilibrium, so the one with equilibrium vacancies counts from the pair, and equals the migration barrier. Clusters aren't allowed for. A guest that prefers another sort of site has to pay that difference too. A removed host atom goes to a reservoir at either of two limits. Each is where the host meets that pure element (body-centred cubic Nb; diamond-cubic Si) or, if that comes first, where the other element's vacancies cost nothing. Each method has its own limits, which are named as in r²SCAN. These are outer bounds, which ignore antisites, the host's other compounds and any that the guest would form. A relaxation volume is by how much the defect would swell the crystal at a fixed shape (which the bulk modulus also assumes), and directions are on the conventional cell's three axes.", "known_errors": "Against measurements, the main method's activation energies with equilibrium vacancies, taken at a pure element's chemical potential or midway between the two and not at these records' narrower limits, were 51% off on average (2.25 eV, and at worst 101% too high, for Mo in MoSi₂) for 10 cases in TiC, ZrC, NbC, NiAl, MoSi₂, TiSi₂, CoSi₂ and TiN, and 9 were too high. That misses our mark for the values. The other functionals erred alike. The cell's size and the search's limits explain a part. The rest, which wasn't tested, is probably that real samples are off stoichiometry, and diffuse by clusters of defects or along boundaries. So diffusion in a real film may be many decades faster. The barrier wasn't checked apart from the other terms. In tests, a final mesh 1.6 times as dense moved 9 barriers by 0.01 eV on average (0.4% of their size, and 0.03 eV at most), and 21 vacancies' formation energies by 0.03 eV on average (1.4% of their size, and 0.13 eV at most). Cells of twice the size moved 14 barriers by 0.09 eV on average (3.0% of their size, and 0.39 eV at most), and 12 vacancies' formation energies by 0.07 eV on average (2.3% of their size, and 0.29 eV at most). VASP in our DFT code's place moved 7 barriers by 0.01 eV on average (0.3% of their size, and 0.02 eV at most), and 4 vacancies' formation energies by 0.01 eV on average (0.3% of their size, and 0.02 eV at most). The search can miss a lower path or form. Of 53 routes that a test searched again, twice as hard and with other potentials, 4 ended with a saddle or a resting form over 0.1 eV lower, and 2 with one that much higher, by up to 23% of the barrier. Binding energies are less sure in proportion. The denser mesh moved 7 of them by 0.03 eV on average (9% of their size, and 0.06 eV at most), and the larger cells moved 10 by 0.04 eV (10%, and 0.14 eV at most).", "host": {"name": "NbSi₂", "structure": "CrSi₂ type", "space_group": "P6_222 (180)", "r²SCAN lattice constants, Å": [4.795, 4.795, 6.582], "r²SCAN bulk modulus, GPa": 185, "supercell": "162 sites, at least 13.16 Å from their images", "formation energy, eV per atom": {"r²SCAN": -0.54, "PBEsol": -0.66, "RPBE": -0.53, "optB86b-vdW": -0.53}, "r²SCAN mean Bader charges, e": {"Nb": 0.9, "Si": -0.45}, "r²SCAN chemical potentials, in eV from the pure elements'": {"Nb-rich": {"Nb": 0.0, "Si": -0.8}, "Si-rich": {"Nb": -1.61, "Si": 0.0}}}, "values": {"migration barrier, eV": {"r²SCAN": 0.84, "PBEsol": 0.83, "RPBE": 0.76, "optB86b-vdW": 0.74}, "vacancy's formation energy, eV": {"against pure Si": {"r²SCAN": 2.43, "PBEsol": 2.77, "RPBE": 2.29, "optB86b-vdW": 2.43}, "Nb-rich": {"r²SCAN": 1.63, "PBEsol": 1.78, "RPBE": 1.5, "optB86b-vdW": 1.63}, "Si-rich": {"r²SCAN": 2.43, "PBEsol": 2.77, "RPBE": 2.29, "optB86b-vdW": 2.43}}, "activation energy with equilibrium vacancies, eV": {"Nb-rich": {"r²SCAN": 2.49, "PBEsol": 2.6, "RPBE": 2.26, "optB86b-vdW": 2.38}, "Si-rich": {"r²SCAN": 3.29, "PBEsol": 3.59, "RPBE": 3.05, "optB86b-vdW": 3.18}}, "binding energy of the lowest pair, eV": {"r²SCAN": -0.02, "PBEsol": 0.01, "RPBE": -0.01, "optB86b-vdW": -0.01}, "activation energy at a fixed concentration of vacancies, eV": {"r²SCAN": 0.86, "PBEsol": 0.82, "RPBE": 0.76, "optB86b-vdW": 0.75}, "r²SCAN binding energy of a pair 5.43 Å apart, partly with the quicker settings, eV": -0.02, "the path's highest hop that moves the guest": {"in which": "the guest moves 2.35 Å", "its top over the lowest pair, eV": {"r²SCAN": 0.82, "PBEsol": 0.75, "RPBE": 0.72, "optB86b-vdW": 0.72}}, "directions": "That barrier is for travel along [0 0 1] or any equivalent. A vacancy that goes further than 5.5 Å from the guest wasn't tried, and might open more directions at that barrier.", "migration barrier in all three dimensions (an upper bound), eV": {"r²SCAN": 1.01, "PBEsol": 0.96, "RPBE": 0.91, "optB86b-vdW": 0.87}, "agreement": "r²SCAN, PBEsol, RPBE and optB86b-vdW put the migration barrier from 0.74 to 0.84 eV, a spread of 12% of r²SCAN's value."}, "rates": {"about": "Each is log₁₀ of a rate in s⁻¹, as ν exp(−E/kT) with that functional's energy. ν is 4.9 THz, the frequency in a sine-shaped well of the limiting hop's r²SCAN height, length and mass. That leaves out the entropy and the number of equivalent hops, which can add two or more decades, and an error of 0.1 eV is 0.75 decades at 400 °C.", "one pair's passages over the highest saddle": {"100 °C": {"r²SCAN": 1.3, "PBEsol": 1.5, "RPBE": 2.5, "optB86b-vdW": 2.7}, "400 °C": {"r²SCAN": 6.4, "PBEsol": 6.5, "RPBE": 7.0, "optB86b-vdW": 7.1}, "800 °C": {"r²SCAN": 8.7, "PBEsol": 8.8, "RPBE": 9.1, "optB86b-vdW": 9.2}}}, "the lowest form, in r²SCAN": {"form": "The guest is on a site of Si, 0.09 Å from its centre. Empty site: Si (2.5 Å from the guest).", "guest's nearest atoms' distances, Å": {"Si": [2.52, 2.52, 2.84, 2.84, 3.04, 3.05], "Nb": [2.69, 2.69, 2.77, 2.77, 2.96]}, "guest's Bader charge, e": 1.24, "guest's Bader volume, Å³": 9.2, "guest's moment, μB": 0.0, "relaxation volume, Å³": 1.8, "atoms around the guest (x y z from it, Å)": "Si 0.05 -1.29 -2.17; Si -1.09 0.69 2.17; Nb 0.14 1.49 -2.24; Nb 1.36 -0.62 2.24; Nb -2.31 1.53 0.00; Nb 0.17 -2.77 0.00; Si 2.54 -1.26 0.00; Si 0.18 2.83 0.00; Nb 2.57 1.48 0.00; Si -1.09 -1.90 2.11; Si -2.20 0.01 -2.11; Si 2.56 0.05 -2.18; Si 1.32 2.20 2.18"}, "the highest saddle, in r²SCAN": {"on a hop in which": "an atom of Si moves 2.41 Å", "that atom's nearest atoms' distances, Å": {"Nb": [2.46, 2.47], "Si": [2.54, 2.79, 2.81], "Al": [2.56]}, "guest's nearest atoms' distances, Å": {"Si": [2.54, 2.56, 2.61, 2.78, 2.79, 3.11, 3.28], "Nb": [2.65, 2.69, 2.8, 2.81, 2.86]}, "guest's Bader charge, e": 1.27, "guest's Bader volume, Å³": 8.5, "guest's moment, μB": 0.0, "relaxation volume, Å³": 3.9, "atoms around the guest (x y z from it, Å)": "Si -1.16 0.63 2.17; Si -2.21 -0.70 -1.09; Si -0.04 -1.35 -2.24; Nb 1.27 -0.69 2.22; Nb 0.03 1.43 -2.28; Si 0.10 2.78 -0.03; Si 2.46 -1.32 -0.02; Nb -2.38 1.48 0.04; Nb 0.04 -2.81 -0.04; Nb 2.48 1.42 -0.02; Si -1.17 -1.97 2.10; Si 1.23 2.14 2.16; Si 2.46 -0.01 -2.21"}, "path": {"about": "Energies here are r²SCAN's with the quicker settings, over form A, which is the lowest with the final ones. These hops can be repeated without end, and each round advances the guest by 2.19 Å along [0 0 1] on average.", "forms": {"A": {"energy, eV": 0.0, "form": "The guest is on a site of Si, 0.09 Å from its centre. Empty site: Si (2.5 Å from the guest)."}, "B": {"energy, eV": 0.08, "form": "The guest is on a site of Si, 0.03 Å from its centre. Empty site: Si (3.1 Å from the guest)."}, "C": {"energy, eV": 0.13, "form": "The guest is on a site of Si, 0.11 Å from its centre. Empty site: Si (2.5 Å from the guest)."}}, "hops": [{"from": "A", "to": "B", "in which": "an atom of Si moves 2.41 Å", "top, eV": 0.82}, {"from": "B", "to": "C", "in which": "an atom of Si moves 2.5 Å", "top, eV": 0.66}, {"from": "C", "to": "C", "in which": "the guest moves 2.35 Å", "top, eV": 0.8}, {"from": "C", "to": "B", "in which": "an atom of Si moves 2.5 Å", "top, eV": 0.66}, {"from": "B", "to": "A", "in which": "an atom of Si moves 2.41 Å", "top, eV": 0.82}]}, "run_times": ["r²SCAN relaxation of the perfect supercell, in our DFT code (162 atoms): 75 s on 16 vCPUs (AMD EPYC).", "r²SCAN single points at the full cutoff, on the fine mesh with a search for lower electronic states, and on the coarse mesh, in our DFT code, 10 runs (161 to 162 atoms): 34 to 44 s each on one H100.", "single points in PBEsol, RPBE, optB86b-vdW, in our DFT code, 4 runs (161 to 162 atoms): 12 to 42 s each on one H100.", "relaxations of a reference crystal or molecule in each functional, in our DFT code, 8 runs (1 to 9 atoms): 5 to 38 s each on 8 vCPUs (AMD EPYC, Intel Xeon).", "a search for forms and paths with the learned potential PET-OMat-S 1.0, which only proposes structures (161 atoms): 743 s on 8 vCPUs (AMD EPYC).", "a stretch of the search for the lowest path, which is many r²SCAN relaxations and elastic bands, in our DFT code (161 atoms): 378 s on one H100.", "a search for single sites' forms with the learned potential PET-OMat-S 1.0, which only proposes structures, 2 runs (161 to 162 atoms): 57 to 357 s each on 4 vCPUs (AMD EPYC, Intel Xeon).", "r²SCAN relaxations of one site, in our DFT code, 2 runs (161 to 162 atoms): 127 to 742 s each on 8 vCPUs (AMD EPYC, AMD EPYC 9755)."]}